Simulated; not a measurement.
{"formula": "Hf4InSiC2", "space_group": "P-6m2", "property": "orbital make-up of the electronic states", "method": {"name": "r²SCAN, with Löwdin's projections of the states", "program": "our DFT code", "known_error": "In our tests on 61 crystals, our DFT code and VASP agreed within 0.05 eV on a centre and 1 point on a share nine times in ten, but another choice of orbitals often changes a share by 10 to 60% of itself, and typically moves a centre by 0.1 eV, or by 0.3 for an early metal's d and 0.7 for a metal's p."}, "notes": ["Our DFT code projects the states on free atoms' orbitals, made orthogonal by Löwdin's method, and our own script averages over energy, so counts and shares are approximate.", "A shell's centre is the mean energy of the middle 80% of its filled states, over all its element's atoms, and its marks are the means around their 10% and 90% points. Its count includes its share of the bonds, so a formally empty shell has one too.", "Energies are from the Fermi level, and states are counted down to −17 eV. A shell may have gaps between its marks, so its centre is a mean and needn't be a level. Weight in a distant band can pull a mark far out, and the centre too.", "Densities of states are of both spins, and are converged to about 5%, except beside narrow peaks and in dips. Those at the Fermi level are averaged over about 0.1 eV, so beside a steep edge they take in its tail.", "The rest of the states lies in shells that aren't named, such as most elements' outer s, or in no orbital, as between the atoms. Most metals' empty p shells aren't projected on, so their neighbours' counts and shares take in part of that weight.", "These states are calculated without spin–orbit coupling, which would split Hf 5d and In 5p."], "structure": {"cell": {"a": 3.295, "c": 14.054}, "sites": [["Hf", "2g", 0, 0, 0.3528], ["Hf", "2h", "1/3", "2/3", 0.1761], ["In", "1a", 0, 0, 0], ["Si", "1d", "1/3", "2/3", 0.5], ["C", "2i", "2/3", "1/3", 0.2625]], "relaxed_in": "r²SCAN", "starting_structure": "a calculated one from the Open Quantum Materials Database"}, "values": {"filled_shells": {"Hf 5d": {"electrons_per_atom": 3.0, "centre_eV": null, "lower_mark_eV": null, "upper_mark_eV": -0.6}, "In 5s": {"electrons_per_atom": 1.1, "centre_eV": -5.54, "lower_mark_eV": -8.2, "upper_mark_eV": -2.3}, "In 5p": {"electrons_per_atom": 2.3, "centre_eV": -2.69, "lower_mark_eV": null, "upper_mark_eV": -0.9}, "Si 3p": {"electrons_per_atom": 2.8, "centre_eV": -2.98, "lower_mark_eV": -6.3, "upper_mark_eV": -1.4}, "C 2p": {"electrons_per_atom": 3.3, "centre_eV": -3.68, "lower_mark_eV": -5.4, "upper_mark_eV": -2.5}}, "states_at_the_fermi_level_per_eV_per_atom": 0.34, "mean_states_per_eV_per_atom_in_ranges_from_the_fermi_level": {"−1.5 to 0 eV": 0.38, "−0.3 to 0 eV": 0.3, "0 to 0.3 eV": 0.38, "0 to 1.5 eV": 0.36}, "shares_at_the_fermi_level_percent": {"Hf 5d": 73, "Si 3p": 11, "In 5p": 6, "C 2p": 4, "In 5s": 1, "the rest": 6}, "states_at_the_fermi_level_per_eV_per_atom_of_its_element": {"Hf 5d": 0.49, "In 5s": 0.023, "In 5p": 0.15, "Si 3p": 0.29, "C 2p": 0.054}}, "ground_state": {"method": "r²SCAN", "program": "our DFT code", "energy_above_hull_meV_per_atom": 90, "magnetic_order": "none"}, "notes_on_the_results": {"notes": ["Part of Hf 5d lies far down, among the s bands, which pull its lower mark down to −8.4 eV, and can pull its centre too, which comes out at −3.07 eV, so neither is given as a value.", "Part of In 5p lies far down, among the s bands, which pull its lower mark down to −6.9 eV, so that isn't given as a value.", "Within 1.5 eV of the Fermi level the density of states, per eV and atom and averaged over about 0.1 eV, is highest (0.65) at −1.30 eV. It stays above half of that from −1.98 to −0.63 eV, which reaches beyond those 1.5 eV. Within 1.5 eV of the Fermi level it is lowest (0.23) at +0.50 eV."]}, "run_times": {"this_property": ["Our DFT code, r²SCAN single point with density of states (8 atoms, 432 k-points, 2,645-point k-mesh for the density of states): 1.9 min on 4 vCPUs (Intel Xeon)."]}}